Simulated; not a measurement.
{"formula": "SrAgFe2Cl8", "space_group": "C2/m", "property": "band gap", "method": {"name": "HSE06, without phonons or spin–orbit coupling", "program": "dft", "known_error": "In our tests on 44 magnetic insulators of 3d metals, HSE06 missed the measured gap, mostly an edge of absorption, by 0.7 eV on average, and was usually too wide."}, "notes": ["Coordinates of k are in the reciprocal axes of the conventional cell.", "The remaining notes are on the crystal's structure and ground state.", "r²SCAN+U+rVV10 can choose the wrong magnetic order, or give one to a crystal that really has none.", "With a U, an order of the d orbitals can distort a crystal far more than it really does."], "structure": {"cell": {"a": 19.36, "b": 7.481, "c": 10.397, "beta": 120.26}, "sites": [["Ag", "2a", 0, 0, 0], ["Ag", "2d", 0, 0.5, 0.5], ["Sr", "4i", 0.2405, 0, 0.2585], ["Fe", "4i", 0.123, 0, 0.7496], ["Fe", "4i", 0.3938, 0, 0.7669], ["Cl", "4i", 0.0092, 0, 0.7441], ["Cl", "4i", 0.2362, 0, 0.9677], ["Cl", "4i", 0.2686, 0, 0.5503], ["Cl", "4i", 0.496, 0, 0.2568], ["Cl", "8j", 0.1146, 0.2534, 0.1027], ["Cl", "8j", 0.1255, 0.2399, 0.6227]], "relaxed_in": "r²SCAN+U+rVV10 (U = 2.5 eV on Fe)", "starting_structure": "a calculated one from the Alexandria database"}, "values": {"band_gap_eV": 1.38, "gap_type": "indirect", "valence_top_at": "zone-boundary point k = (0.5, 0.5, 0)", "conduction_bottom_at": "zone-boundary point k = (1, 0, 0)", "least_direct_gap_eV": 1.42, "least_direct_gap_at": "Γ", "sizes_of_the_largest_moments_within_atomic_spheres_μB": {"Fe": 3.92, "Cl": 0.17}}, "ground_state": {"method": "r²SCAN+U+rVV10", "program": "dft", "energy_above_hull_meV_per_atom": 85, "band_gap_eV": 0.87, "magnetic_order": "antiferromagnetic"}, "notes_on_the_results": {"notes": ["The remaining notes are on the crystal's structure and ground state.", "The crystal's relaxation began in space group P-3m1 with 12 atoms in the primitive cell, and didn't keep that symmetry.", "Against the structure on which the magnetic orders were first compared, the lowest one's relaxation shifts atoms by up to 0.24 Å."]}, "run_times": {"this_property": ["HSE06 single point with band energies (24 atoms, 12 k-points, bands at 5 k-points, spin-polarised): 2.3 min on 32 vCPUs (Intel Xeon)."]}}